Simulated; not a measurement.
{"formula": "Rb2BeBr4", "space_group": "P2_1/m", "property": "orbital make-up of the electronic states", "method": {"name": "r²SCAN+rVV10, with Löwdin's projections of the states", "program": "our DFT code", "known_error": "In our tests on 61 crystals, our DFT code and VASP agreed within 0.05 eV on a centre and 1 point on a share nine times in ten, but another choice of orbitals often changes a share by 10 to 60% of itself, and typically moves a centre by 0.1 eV, or by 0.3 for an early metal's d and 0.7 for a metal's p."}, "notes": ["Our DFT code projects the states on free atoms' orbitals, made orthogonal by Löwdin's method, and our own script averages over energy, so counts and shares are approximate.", "A shell's centre is the mean energy of the middle 80% of its filled states, over all its element's atoms, and its marks are the means around their 10% and 90% points. Its count includes its share of the bonds, so a formally empty shell has one too.", "Energies are from the valence-band top, and states are counted down to −17 eV. A shell may have gaps between its marks, so its centre is a mean and needn't be a level. Weight in a distant band can pull a mark far out, and the centre too.", "The shares of the highest filled and the lowest empty state are means over any states that are degenerate with them. Those within 0.3 eV can differ, since a flatter band nearby can outweigh that state.", "These states are calculated without spin–orbit coupling, which would split Br 4p and Rb 4p.", "The remaining notes are on the crystal's structure and ground state.", "The gap of a halide in r²SCAN+rVV10 is typically 25 to 35% too narrow, by our tests."], "caution": "Some of these results are doubtful; see the notes after them.", "structure": {"cell": {"a": 6.85, "b": 7.206, "c": 9.589, "beta": 109.88}, "sites": [["Rb", "2e", 0.1634, 0.25, 0.4001], ["Rb", "2e", 0.3027, 0.25, 0.9692], ["Be", "2e", 0.6743, 0.25, 0.7731], ["Br", "2e", 0.834, 0.25, 0.0195], ["Br", "2e", 0.8981, 0.25, 0.6553], ["Br", "4f", 0.4769, 0.0049, 0.7137]], "relaxed_in": "r²SCAN+rVV10", "starting_structure": "a calculated one from the Alexandria database"}, "values": {"filled_shells": {"Rb 4p": {"electrons_per_atom": 6.0, "centre_eV": -9.09, "lower_mark_eV": -9.2, "upper_mark_eV": -8.9}, "Br 4p": {"electrons_per_atom": 5.5, "centre_eV": -1.14, "lower_mark_eV": -2.8, "upper_mark_eV": -0.3}}, "shares_within_0.3_eV_of_the_valence_band_top_percent": {"Br 4p": 99, "the rest": 1}, "shares_within_0.3_eV_of_the_conduction_band_bottom_percent": {"Br 4p": 3, "the rest": 97}, "shares_of_the_highest_filled_state_percent": {"Br 4p": 99, "the rest": 1}, "shares_of_the_lowest_empty_state_percent": {"Br 4p": 1, "the rest": 99}}, "ground_state": {"method": "r²SCAN+rVV10", "program": "our DFT code", "energy_above_hull_meV_per_atom": 0, "magnetic_order": "none"}, "notes_on_the_results": {"notes": ["The highest energy at which Rb 4p holds most of the states is −8.86 eV, and the next band begins 5.05 eV above that.", "The rest of the states lies in shells that aren't named, such as most elements' outer s, or in no orbital, as between the atoms. At the conduction-band bottom it is so large that the named shells are a poor description. Most metals' empty p shells aren't projected on, so their neighbours' counts and shares take in part of that weight."]}, "run_times": {"this_property": ["Our DFT code, r²SCAN+rVV10 single point with density of states (14 atoms, 48 k-points, 432-point k-mesh for the density of states): 34 s on 16 vCPUs (Intel Xeon)."]}}